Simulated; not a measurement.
{"formula": "Ga3O3(PO4)", "space_group": "R3m", "property": "point defect", "of": {"defect": "Cl on O's site", "site": ["O", "9b", 0.207, 0.793, 0.772]}, "method": {"name": "HSE06 supercell at one k-point, with the atoms held where r²SCAN left them after a search in PBEsol, and corrected for its size", "program": "VASP 6.6.1, with our DFT code for the band gap and the permittivities, and pydefect 0.10.1 for the correction", "known_error": "Twenty donors' levels were 0.13 eV from measured ones on average, but the eight deeper than 0.1 eV were 0.3 off and the worst 1.2."}, "notes": ["Only the nearest neighbours are listed, so longer bonds may be left out.", "The remaining notes are on the crystal's structure and ground state.", "The gap in r²SCAN is typically 20 to 30% too narrow, by our tests."], "caution": "Some of these results are doubtful; see the notes after them.", "structure": {"cell": {"a": 7.904, "c": 6.739}, "sites": [["Ga", "9b", 0.1299, 0.8701, 0], ["P", "3a", 0, 0, 0.5894], ["O", "3a", 0, 0, 0.8238], ["O", "9b", 0.207, 0.793, 0.772], ["O", "9b", 0.2265, 0.7735, 0.1965]], "relaxed_in": "r²SCAN", "starting_structure": "a measured one from the Crystallography Open Database"}, "values": {"host_band_gap_eV": 5.43, "stable_charges": [1, 0], "transition_levels": [{"charges": "+1/0", "above_valence_band_eV": 5.37, "below_conduction_band_eV": 0.06, "kind": "shallow donor"}]}, "ground_state": {"method": "r²SCAN", "program": "our DFT code", "energy_above_hull_meV_per_atom": 0, "magnetic_order": "none"}, "notes_on_the_results": {"notes": ["Charges from +1 to −1 were calculated, in a supercell of 88 atoms whose images lie 10.2 Å apart. There, at one mean-value k-point, away from Γ, VASP relaxed 13 defect structures with PBEsol, and then, with r²SCAN, the best at each charge that the defect held. A relaxation stops, often at its first step in the second functional, once it is predicted to gain under 4 meV more in the first or 8 meV in the second, and that gain is counted. One that runs out of steps may have up to 50 meV left. The size correction (after Kumagai and Oba) uses a static permittivity of 7.6 to 9.4 by axis. Of three sites it is on the one that is lowest at a charge of +1, by 1.11 and 2.72 eV in PBEsol. Its other charges were started only there, and on another site its levels may differ.", "VASP then ran HSE06 on four of the defect's structures and on the perfect cell, with the atoms held. Those are the states that were stable in r²SCAN or might become so, and the hybrid hasn't tested any other charge. The valence-band top is the perfect cell's highest level, moved by r²SCAN's step from its k-point to the true top, and the gap of 5.4 eV is HSE06's by our DFT code.", "As the Fermi level rises through the gap, the defect's charge goes from +1 to 0. (+1/0) is shallow: no deeper state of its electron was found, and a hydrogen-like model with a calculated band mass of 0.36 free-electron masses binds it by roughly 0.063 eV. No negative state was found to be stable in the gap (though the crossing (+1/−1) lies only 0.19 eV inside the conduction band).", "Counting from the valence-band top, the study from r²SCAN's energies, in the same gap, has (+1/0) shallow, about 0.063 eV from the conduction-band bottom by a hydrogen-like model.", "At a charge of +1, it has 3 Ga at 2.21 to 2.45 Å and 1 O at 2.59 Å, where O had 3 Ga at 1.86 to 1.89 Å and 1 O at 2.57 Å, and lies 0.3 Å off the site.", "At a charge of −1 the extra electrons spread widely from each of the search's usual starting structures that settled in PBEsol, whose conduction band lies too low. So four distorted starting structures were relaxed again at a k-point where that band lies 1.03 eV higher. The lowest structure that kept those electrons localised was relaxed in r²SCAN at the usual k-point, and kept them there too.", "These further numbers aren't settled. Another state at a charge of 0 isn't counted, since some of the charge is in a band. If it is counted, then by HSE06's own states, at +1, 0 and −1, (+1/0) lies 0.52 eV inside the conduction band. The energy of so spread an electron depends on the cell. At its one k-point, the perfect crystal's lowest empty level lies 0.57 eV above the conduction-band bottom, and the electron gains up to 0.13 eV by exchange with itself.", "A shallow level's depth isn't the hybrid's own, since the model takes its mass and permittivity from the study in r²SCAN. HSE06 often makes so wide a gap too narrow, by a few tenths of an eV or, in the widest, by over 2 eV, so levels may lie further from one edge or both than is given, and one just inside the true gap may be missed."]}, "run_times": {"this_property": ["Our DFT code, r²SCAN single point (11 atoms, 100 k-points): 9 s on 4 vCPUs (AMD EPYC).", "Our DFT code, HSE06 single point with band energies (11 atoms, 54 k-points, bands at 3 k-points): 27 s on 16 vCPUs (AMD EPYC).", "Our DFT code, r²SCAN single point with band energies (11 atoms, 160 k-points, bands at 4 k-points): 14 s on 4 vCPUs (AMD EPYC).", "Our DFT code, r²SCAN DFPT Γ-point phonons, permittivity and Born charges with their ground state (11 atoms, 100 k-points, further k-points of its own for the field's response): 19 s on 16 vCPUs (AMD EPYC).", "pydefect, finite-size charge corrections, 21 runs: 2 to 5 s each on 4 vCPUs, summing to 56 s.", "Its runs, timed or not, include those on the perfect crystal, and the semilocal search for the defect's structures."]}}